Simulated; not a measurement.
{"formula": "Y2Zr3Rh2", "space_group": "C2/m", "property": "Bader charges", "method": {"name": "r²SCAN, with Bader's analysis of the density", "program": "our DFT code", "known_error": "In our tests on over 100 crystals, our DFT code's and VASP's mean charges of an element differed by 0.01 e in the median, and by about 0.3 e at most, in perchlorates, where our DFT code's match a calculation with all the electrons."}, "notes": ["Sites are numbered by element in the order of the structure's list, and are given only where an element's atoms differ by 0.05 e or more.", "A Bader charge is not an oxidation state: in a salt it's usually smaller, and in an alloy it also counts how the atoms share the space.", "Our own script averages the atoms' charges, and gives any maximum of the density on a bond between two like atoms of a non-metal or metalloid to those atoms.", "Electrons between the atoms, as in an electride, count as an atom's unless the density has a maximum there."], "structure": {"cell": {"a": 11.793, "b": 3.65, "c": 8.312, "beta": 116.57}, "sites": [["Y", "4i", 0.3533, 0, 0.2007], ["Zr", "2a", 0, 0, 0], ["Zr", "4i", 0.1191, 0, 0.4432], ["Rh", "4i", 0.3454, 0, 0.7619]], "relaxed_in": "r²SCAN", "starting_structure": "a calculated one from the Alexandria database"}, "values": {"mean_charges_e": {"Y": 1.35, "Zr": 0.67, "Rh": -2.36}, "charges_of_unlike_sites_e": {"Zr1": 0.8, "Zr2": 0.61}, "mean_basin_volumes_Å3": {"Y": 18.5, "Zr": 21.3, "Rh": 29.5}}, "ground_state": {"method": "r²SCAN", "program": "our DFT code", "energy_above_hull_meV_per_atom": 57, "magnetic_order": "none"}, "run_times": {"this_property": ["Our DFT code, r²SCAN single point with Bader charges (7 atoms, 540 k-points): 33 s on 4 vCPUs (AMD EPYC)."]}}